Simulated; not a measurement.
{"formula": "HfZrO4", "space_group": "I4_1md", "property": "elastic stiffness", "method": {"name": "r²SCAN, from the stresses under strains of about 1% with the atoms relaxed, at 0 K", "program": "dft", "known_error": "In our tests of r²SCAN on semiconductors and insulators without moments, the bulk modulus was typically 6% from the measured one (167 crystals), and the shear modulus 4%, mostly too high (57)."}, "notes": ["The constants are the independent ones, in Voigt's notation, with x along a and y in the plane of a and b.", "The first three moduli are a polycrystal's, as Hill's means of Reuss's and Voigt's bounds, and they give the sound speeds and the Debye temperature. The hydrostatic bulk modulus is a single crystal's, in the limit of zero pressure. The minimum conductivity is Cahill's estimate of what vibrations alone would carry in the same solid fully disordered, at high temperature, and isn't the crystal's.", "An elastically stable crystal can still have unstable vibrations.", "The values leave out spin–orbit coupling.", "The remaining notes are on the crystal's structure and ground state.", "The gap in r²SCAN is typically 20 to 30% too narrow, by our tests."], "caution": "Some of these results are doubtful; see the notes after them.", "values": {"bulk_modulus_GPa": 195, "shear_modulus_GPa": 67.3, "young_modulus_GPa": 181, "poisson_ratio": 0.35, "elastically_stable": true, "elastic_constants_GPa": {"C11": 384, "C12": 237, "C13": 66.8, "C33": 306, "C44": 22.3, "C66": 177}, "density_g_per_cm3": 8.25, "hydrostatic_bulk_modulus_GPa": 188, "bulk_modulus_bounds_GPa": [188, 202], "shear_modulus_bounds_GPa": [43.2, 91.4], "universal_anisotropy_index": 5.7, "bulk_over_shear_modulus": 2.89, "young_moduli_along_x_y_z_GPa": [236, 236, 292], "linear_compressibilities_along_x_y_z_per_TPa": [1.32, 1.32, 2.69], "longitudinal_sound_speed_km_per_s": 5.87, "transverse_sound_speed_km_per_s": 2.86, "mean_sound_speed_km_per_s": 3.21, "debye_temperature_K": 427, "minimum_lattice_thermal_conductivity_W_per_m_K": 1.3}, "structure": {"cell": {"a": 7.178, "c": 10.43}, "sites": [["Hf", "8b", 0, 0.2498, 0], ["Zr", "8b", 0, 0.2502, 0.501], ["O", "4a", 0, 0, 0.1514], ["O", "4a", 0, 0, 0.4016], ["O", "4a", 0, 0, 0.6531], ["O", "4a", 0, 0, 0.9029], ["O", "16c", 0.2482, 0.2489, 0.8488]], "relaxed_in": "r²SCAN", "starting_structure": "a calculated one from the Alexandria database"}, "ground_state": {"method": "r²SCAN", "program": "dft", "energy_above_hull_meV_per_atom": 37, "magnetic_order": "none"}, "notes_on_the_results": {"notes": ["The crystal is so anisotropic that its polycrystal's shear modulus, and what follows from that, is only a rough guide."]}, "run_times": {"this_property": ["r²SCAN relaxation in a fixed cell for the elastic constants, 5 runs (24 atoms, 75 k-points): from 11 s (2 steps) to 53 s (6 steps) on 16 vCPUs (AMD EPYC), summing to 2.5 min."]}}